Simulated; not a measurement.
{"what": "the N 1s, Al 2p, In 3d and O 1s XPS lines at a defect", "defect": "a vacancy of O", "passivant": "N", "place": "2.0 Å into the amorphous Al₂O₃ from interface 1, amorphous InGaZnO₄ under amorphous Al₂O₃", "stack": "amorphous Al₂O₃ on amorphous InGaZnO₄", "model": "The clean cell has 270 atoms and is 11.0 × 11.0 Å in the plane. It repeats 14 Å of amorphous InGaZnO₄ and 11 Å of amorphous Al₂O₃, with no vacuum. The periodic stack has 14 Å of amorphous InGaZnO₄ and 11 Å of amorphous Al₂O₃, with two abrupt interfaces and no hydrogen. Both glasses were melted and quenched together, with walls to keep their cations from mixing, on the learned potential NEP89, and then annealed on the learned potential PET-MAD, while a restraint kept the layers from polarising along the normal. This one was chosen from 8 that r²SCAN relaxed, by their energies, gaps, built-in fields and odd coordinations. r²SCAN aged it by keeping whichever of 630 local disturbances lowered it, and relaxed its atoms and its period at a fixed area. The disorder of so small a cell leaves a built-in field of about 0.4 V/nm in the amorphous InGaZnO₄, in r²SCAN. It is one model of many possible local structures.", "method": "XPS binding energies by ΔSCF in VASP 6.6.1, with plane waves to 420 eV and PAW potentials, in the screened hybrid HSE06, the meta-GGA r²SCAN and the GGA PBEsol, each self-consistent. A binding energy is the total energy with one core electron taken from one atom, less the ground state's, with the atoms held. The valence electrons relax about the hole. The hole is spherical and has no spin, and the other core electrons are frozen, so there are no multiplets, spin–orbit splittings, satellites or widths. The structures were relaxed beforehand in our DFT code's HSE06. The runs have the one k-point (¼, ¼, ¼). The electron leaves the cell, and the hole's periodic images are removed by this study's own solution of Komsa and Pasquarello's model, with the layers' calculated optical permittivities. That leaves a lone hole at its nearest interface, with the thick layer on each side going on for ever, and with any layer of under 8.5 Å between them as it is. No layer has free carriers. The defect has the lowest form that a search found near its site, from starts that were built by rule or proposed by learned potentials. It's named as it was built, and its bonds show what it became. Only a few of the added and near atoms have a hole. Most near ones were picked for a bond to an added atom or for the largest change of their potential in our DFT code, so they aren't typical. Each charge has the spin that a search for lower electronic states found in our DFT code, and keeps it with the hole. Of the charges that stayed at the defect, those given are up to three that HSE06 has lowest as the Fermi level crosses the upper half of the gap of amorphous InGaZnO₄, with the one at its top, and the neutral one of a bare O vacancy. None under −4 was tried, and those over +4 only for some impurities and added protons. The defect's own images are removed by that model too, with static permittivities, and its cell is lined up with the clean stack at the far atoms. The PAW files are Al_GW, Ga_d, In_d, N, O and Zn. VASP's warning from BRMIX comes once, as a charged cell's run starts from neutral atoms' densities, and is harmless there. Where mixing didn't settle, a run went on by direct minimisation, and any error from FEXCP is that first try's.", "known_errors": "Against measurements, this study's HSE06 values (r²SCAN's at metals) were off on average by 0.32 eV (28.4%) in 55 shifts of atoms at interfaces or defects (with the right sign in 50 of the 51 of 0.3 eV or more), 0.33 eV (12.1%) in 16 shifts between layers (with the right sign in 16 of the 16 of 0.3 eV or more) and 0.42 eV (42% of a typical shift of 1 eV) in 38 lines counted from another element's or from a metal's Fermi level. Our marks are 25% with nine right signs in ten for each of the first two groups, and 0.5 eV for the third. By those, the first misses. Without GeO₂'s values, whose miss led us to change Ge's PAW file, the first group was 0.29 eV (26.6%) off, and the first misses. 49 more measured values have no calculated one. A measured peak's assignment to a bonding is itself often inferred, and some were measured on another shell, as Ga's and Ge's 3d. Of the shifts in the first two groups, In's 2 were 0.20 eV (41%) off, too small; O's 12 were 0.50 eV (32.1%) off. As a test of the frozen core, HSE06's shifts between gas molecules were set against all-electron ΔSCF in PySCF: N 1s was, on average over 5 shifts, 0.07 eV (2%) off; Al 2p was, on average over 2 shifts, 0.15 eV (12%) off; In 3d was, in one shift, within 0.01 eV (1%); O 1s was, on average over 15 shifts, 0.02 eV (1%) off. In r²SCAN, a cell of twice the area moved six shifts in three clean stacks by up to 0.04 eV (4% of a shift of 1 eV), and a 4 × 4 mesh of k-points by up to 0.01. A shift between two layers includes this model's interface dipole. Its error can only be judged from the band offsets, which have the functional's own error too. In our DFT code's HSE06 its barrier for holes from amorphous InGaZnO₄ into amorphous Al₂O₃, as a mean over its interfaces, is 1.21 eV (127%) under one laboratory's measurement, and has the opposite sign, so which side's band edge is the higher is probably wrong here. Over this study's defects the size checks average 0.02, 0.03 and 0.07 eV at charges 0, ±1 and ±2 (about 9, 3 and 6% of the initial-state changes), though far-reaching forms have none. At ±3 and ±4, where few have one, the correction for the defect's images averages 0.4 eV (25%). No higher charge has one, so those are the least sure. ", "notes": ["With the defect in charge +5, the vacancy has moved or spread from the site that is named; O199 lies 2.4 Å from its own site in the clean stack; 22 bonds beyond the defect's own atoms have formed or broken, so the changes include a rearrangement of the stack. ", "With the defect in charge +4, the vacancy has moved or spread from the site that is named; O199 lies 2.5 Å from its own site in the clean stack; 22 bonds beyond the defect's own atoms have formed or broken, so the changes include a rearrangement of the stack.", "With the defect in charge −1, 16 bonds beyond the defect's own atoms have formed or broken, so the changes include a rearrangement of the stack.", "An unpaired electron splits the lines of the atoms that it lies on, and the values are of the mean.", "No value is given where it wasn't run, as r²SCAN's hole had drawn electrons into an empty level. That is so in HSE06 for N271 in charge +5 and N271 in charge +4.", "No value is given where the hole pulls an empty level under the filled ones, and draws electrons into it, which sudden photoemission need not do. That is so in r²SCAN and PBEsol for N271 in charge +5, O199 in charge +5, N271 in charge +4 and O199 in charge +4.", "A hole and its periodic images can pull an empty level under the filled ones, and the lowest state then has electrons in that level, which sudden photoemission need not put there. Where that happened or was likely, or the run didn't settle, the value is instead that of the state which direct minimisation reaches from the ground state's orbitals, with no empty bands, of which VASP warns. That is so in PBEsol for In25 in charge +5.", "No value is given where a run didn't converge or gave no result. That is so in HSE06 for O199 in charge +5."], "conventions": "A shift is positive where the binding energy is higher, and counts from a layer's mean line in the clean stack: Al 2p and O 1s from that of the amorphous Al₂O₃ and In 3d and O 1s from that of the amorphous InGaZnO₄. A mean line is that of the layer's regular inner atoms, with their mean initial state and the mean screening of up to three of them. A shift's initial-state part is that of the core's Kohn–Sham level in the ground state, and its final-state part is the rest, which comes from how the hole is screened. Where both layers have an element, each atom's shift counts from the layer in which it lies. No shift between the two layers is given, since this model's interface dipole is probably far from a real stack's. Each binding energy is calculated as a difference from the same line in a gas, and put on an absolute scale by the measured N 1s at 405.56 eV in NH₃ (as given in Huang, J. Chem. Theory Comput., 20, 7990, 2024), Al 2p at 79.33 eV in Al(C₅H₇O₂)₃ (as given in Schaaf, Lawrence Berkeley Laboratory preprint LBL-4176, 1975, on an old scale that is probably about 0.2 eV low) and O 1s at 539.9 eV in H₂O (as given in Huang, J. Chem. Theory Comput., 20, 7990, 2024). A shift uses no measured value. The valence edge of amorphous InGaZnO₄ is its bulk's, at the layer's middle in the clean stack, in each functional's own bands, and a crystal's includes spin–orbit coupling. Its distance from this cell's last filled level is our DFT code's, with r²SCAN's for PBEsol. A measurement from the Fermi level is higher by that level's height over the edge. An IAO charge is an atom's charge in our DFT code's intrinsic atomic orbitals, in HSE06, without the hole. Atoms keep their numbers in the clean stack. A depth counts from the plane that divides two layers, which an interface's own atoms can lie on either side of. Interface 1 is amorphous InGaZnO₄ under amorphous Al₂O₃. Interface 2 is amorphous InGaZnO₄ over amorphous Al₂O₃. Added atoms follow the last. A change is an atom's binding energy with the defect, less its own in the clean stack. Places in Å count from the defect's centre, with z across the layers. In the model of the images the defect is three Gaussian charges of either sign, at that centre and 4 Å above and below it, which add up to its own and are fitted to the far atoms' levels.", "mean_lines_of_the_clean_stack": [{"line": "In 3d", "layer": "amorphous InGaZnO₄", "inner_atoms": 13, "of_which_a_hole_counts_in_the_mean": 3, "shift_eV": "the zero", "In 3d binding energy from the valence edge of amorphous InGaZnO₄, less that of gaseous InCl₃ from the vacuum, eV": {"HSE06": -11.09, "r²SCAN": -10.32, "PBEsol": -10.08}, "standard_deviation_of_their_initial_state_shifts_in_PBEsol_eV": 0.17, "slope_of_the_layer's_initial_state_shifts_along_z_in_PBEsol_eV_per_nm": -0.08, "part of the line that is screening by the other layers, in the continuum model, eV": 0.02}, {"line": "O 1s", "layer": "amorphous InGaZnO₄", "inner_atoms": 45, "of_which_a_hole_counts_in_the_mean": 3, "shift_eV": "the zero", "O 1s binding energy from the valence edge of amorphous InGaZnO₄, eV": {"HSE06": 527.74, "r²SCAN": 528.57, "PBEsol": 528.93}, "standard_deviation_of_their_initial_state_shifts_in_PBEsol_eV": 0.34, "slope_of_the_layer's_initial_state_shifts_along_z_in_PBEsol_eV_per_nm": -0.08, "part of the line that is screening by the other layers, in the continuum model, eV": 0.02}, {"line": "Al 2p", "layer": "amorphous Al₂O₃", "inner_atoms": 25, "of_which_a_hole_counts_in_the_mean": 3, "shift_eV": "the zero", "Al 2p binding energy on a scale that puts the mean O 1s line of the amorphous Al₂O₃ at 531 eV, eV": {"HSE06": 74.56, "r²SCAN": 74.51, "PBEsol": 74.42}, "standard_deviation_of_their_initial_state_shifts_in_PBEsol_eV": 0.38, "slope_of_the_layer's_initial_state_shifts_along_z_in_PBEsol_eV_per_nm": 0.22, "part of the line that is screening by the other layers, in the continuum model, eV": -0.04}, {"line": "O 1s", "layer": "amorphous Al₂O₃", "inner_atoms": 40, "of_which_a_hole_counts_in_the_mean": 3, "shift_eV": "the zero", "standard_deviation_of_their_initial_state_shifts_in_PBEsol_eV": 0.42, "slope_of_the_layer's_initial_state_shifts_along_z_in_PBEsol_eV_per_nm": 0.22, "part of the line that is screening by the other layers, in the continuum model, eV": -0.05}], "the_same_atoms_in_the_clean_stack": [{"atom": "Al183", "place": "3.6 Å into the amorphous Al₂O₃ from interface 1", "bonds_angstrom": {"O205": 1.747, "O220": 1.761, "O122": 1.766, "O199": 1.772}, "iao_charge": 1.34, "Al 2p shift, eV": {"HSE06": -0.43, "r²SCAN": -0.45, "PBEsol": -0.39}, "parts_of_PBEsol's_shift_eV": {"initial_state": -0.44, "final_state": 0.05}}, {"atom": "In25", "place": "0.6 Å into the amorphous Al₂O₃ from interface 1", "bonds_angstrom": {"O106": 2.138, "O225": 2.147, "O117": 2.16, "O122": 2.191, "O229": 2.22}, "iao_charge": 1.31, "In 3d shift, eV": {"HSE06": 0.11, "r²SCAN": 0.14, "PBEsol": 0.14}, "parts_of_PBEsol's_shift_eV": {"initial_state": -0.05, "final_state": 0.19}}, {"atom": "O199", "place": "4.5 Å into the amorphous Al₂O₃ from interface 1", "bonds_angstrom": {"Al183": 1.772, "Al145": 1.871, "Al150": 1.943}, "bond_angles_degrees": [97, 128, 128], "iao_charge": -0.89, "O 1s shift, eV": {"HSE06": -0.23, "r²SCAN": -0.23, "PBEsol": -0.22}, "parts_of_PBEsol's_shift_eV": {"initial_state": -0.1, "final_state": -0.12}}], "with_the_defect": [{"charge": "+5", "net_spin_moment_mu_B": 0, "Fermi levels at which our DFT code's HSE06 has it lowest of the charges that stayed at the defect, in eV over the valence edge of amorphous InGaZnO₄ where that layer comes nearest, in a gap of 2.62 eV": [0.0], "place": "1.8 Å into the amorphous Al₂O₃ from interface 1", "new_bonds_angstrom": {"Ga6–O258": 2.1, "Ga7–O117": 1.91, "In25–O134": 2.18, "In25–O204": 2.37, "In25–N271": 2.3, "Zn44–O104": 2.24, "Zn59–O224": 2.13, "O73–Al151": 1.96, "O139–Al141": 1.94, "Al146–O213": 1.92, "Al178–O259": 1.8, "Al183–O219": 1.79, "O199–N271": 1.23, "O225–N271": 1.23}, "broken_bonds_angstrom": {"Ga7–O225": 2.74, "Ga12–O259": 2.71, "In25–O225": 2.65, "In31–O117": 3.55, "Zn59–O84": 3.76, "Al141–O219": 3.55, "Al145–O199": 4.32, "Al150–O199": 3.41, "Al151–O233": 2.42, "Al159–O219": 3.24, "Al171–O205": 2.76}, "atoms_with_a_hole": [{"atom": "N271", "which": "added", "place": "1.8 Å into the amorphous Al₂O₃ from interface 1", "bonds_angstrom": {"O199": 1.227, "O225": 1.232, "In25": 2.295}, "bond_angles_degrees": [92, 116, 145], "iao_charge": 0.37}, {"atom": "Al183", "which": "2.7 Å from the defect's centre", "place": "4.1 Å into the amorphous Al₂O₃ from interface 1", "bonds_angstrom": {"O205": 1.671, "O220": 1.741, "O219": 1.785, "O199": 1.889}, "iao_charge": 1.37, "Al 2p shift, eV": {"HSE06": 1.57, "r²SCAN": 1.46, "PBEsol": 1.43}, "parts_of_PBEsol's_shift_eV": {"final_state": 0.03}, "change_eV": {"HSE06": 2.01, "r²SCAN": 1.91, "PBEsol": 1.82}, "parts_of_PBEsol's_change_eV": {"initial_state": 1.84, "final_state": -0.02}}, {"atom": "In25", "which": "bonded to the added N", "place": "0.5 Å into the amorphous Al₂O₃ from interface 1", "bonds_angstrom": {"O106": 2.069, "O117": 2.111, "O229": 2.175, "O134": 2.182, "N271": 2.295, "O204": 2.373}, "iao_charge": 1.28, "In 3d shift, eV": {"HSE06": 1.64, "r²SCAN": 1.59, "PBEsol": 1.5}, "parts_of_PBEsol's_shift_eV": {"initial_state": 1.38, "final_state": 0.12}, "change_eV": {"HSE06": 1.54, "r²SCAN": 1.45, "PBEsol": 1.36}, "parts_of_PBEsol's_change_eV": {"initial_state": 1.43, "final_state": -0.07}}, {"atom": "O199", "which": "bonded to the added N", "place": "2.9 Å into the amorphous Al₂O₃ from interface 1", "bonds_angstrom": {"N271": 1.227, "Al183": 1.889}, "bond_angles_degrees": [121], "iao_charge": -0.29}], "near_atoms_angstrom": {"N271": [0.0, 0.0, 0.0], "O199": [-0.56, -0.24, 1.06], "O225": [0.81, -0.84, -0.38], "In25": [0.94, 1.64, -1.3], "Al183": [-0.89, 2.33], "Al146": [1.38, -2.32, 0.64], "O229": [1.93, 1.98, 0.6], "O115": [-0.35, -2.92, 0.54], "O205": [-0.92, 2.54, 1.44], "O220": [0.7, 2.99], "O117": [0.32, -2.78], "O106": [-0.79, 2.22, -2.28], "O262": [-2.98, -1.21], "O84": [-0.1, -2.51, -2.36], "O264": [-2.66, -0.84, -2.05], "O133": [3.07, -1.53, 0.47], "O213": [1.62, -1.96, 2.51]}, "PBEsol's initial-state changes of the near atoms' lines, with no hole, eV": {"O199 1s": 4.81, "O225 1s": 4.35, "In25 3d": 1.43, "Al183 2p": 1.84, "Al146 2p": 1.31, "O229 1s": 1.33, "O115 1s": 0.57, "O205 1s": 0.74, "O220 1s": 1.45, "O117 1s": 1.89, "O106 1s": 1.24, "O262 1s": 0.95, "O84 1s": 0.13, "O264 1s": 0.76, "O133 1s": 1.12, "O213 1s": 2.19}}, {"charge": "+4", "net_spin_moment_mu_B": 1, "hirshfeld_spins_in_dft's_HSE06": {"O199": 0.19, "O225": 0.2, "N271": 0.5}, "place": "1.5 Å into the amorphous Al₂O₃ from interface 1", "new_bonds_angstrom": {"Ga6–O258": 2.14, "Ga7–O117": 1.93, "In25–O134": 2.21, "In25–O204": 2.47, "In25–N271": 2.17, "Zn44–O104": 2.26, "Zn59–O224": 2.19, "O73–Al151": 1.99, "O139–Al141": 1.95, "Al146–O213": 1.95, "Al178–O259": 1.81, "Al183–O219": 1.83, "O199–N271": 1.31, "O225–N271": 1.33}, "broken_bonds_angstrom": {"Ga7–O225": 2.38, "Ga12–O259": 2.69, "In25–O225": 2.59, "In31–O117": 3.43, "Zn59–O84": 3.49, "Al141–O219": 3.61, "Al145–O199": 4.38, "Al150–O199": 3.48, "Al151–O233": 2.38, "Al159–O219": 3.29, "Al171–O205": 2.63}, "atoms_with_a_hole": [{"atom": "N271", "which": "added", "place": "1.5 Å into the amorphous Al₂O₃ from interface 1", "bonds_angstrom": {"O199": 1.306, "O225": 1.335, "In25": 2.168}, "bond_angles_degrees": [92, 111, 130], "iao_charge": 0.13}, {"atom": "Al183", "which": "2.8 Å from the defect's centre", "place": "4.0 Å into the amorphous Al₂O₃ from interface 1", "bonds_angstrom": {"O205": 1.694, "O220": 1.753, "O199": 1.803, "O219": 1.825}, "iao_charge": 1.36, "Al 2p shift, eV": {"HSE06": 0.89, "r²SCAN": 0.85, "PBEsol": 0.85}, "parts_of_PBEsol's_shift_eV": {"initial_state": 0.84, "final_state": 0.01}, "change_eV": {"HSE06": 1.32, "r²SCAN": 1.3, "PBEsol": 1.25}, "parts_of_PBEsol's_change_eV": {"initial_state": 1.28, "final_state": -0.03}}, {"atom": "In25", "which": "bonded to the added N", "place": "0.6 Å into the amorphous Al₂O₃ from interface 1", "bonds_angstrom": {"O106": 2.113, "O117": 2.14, "N271": 2.168, "O229": 2.201, "O134": 2.206, "O204": 2.469}, "iao_charge": 1.28, "In 3d shift, eV": {"HSE06": 1.08, "r²SCAN": 1.06, "PBEsol": 0.95}, "parts_of_PBEsol's_shift_eV": {"initial_state": 0.9, "final_state": 0.05}, "change_eV": {"HSE06": 0.97, "r²SCAN": 0.92, "PBEsol": 0.81}, "parts_of_PBEsol's_change_eV": {"initial_state": 0.95, "final_state": -0.14}}, {"atom": "O199", "which": "bonded to the added N", "place": "2.8 Å into the amorphous Al₂O₃ from interface 1", "bonds_angstrom": {"N271": 1.306, "Al183": 1.803}, "bond_angles_degrees": [125], "iao_charge": -0.45, "O 1s shift, eV": {"HSE06": 2.51}, "change_eV": {"HSE06": 2.74}}], "near_atoms_angstrom": {"N271": [0.0, 0.0, 0.0], "O199": [-0.37, -0.17, 1.24], "O225": [1.0, -0.83, -0.32], "In25": [0.99, -0.95], "Al146": [1.47, -2.12], "Al183": [-0.69, 1.15, 2.43], "O115": [-0.24, -2.81, 0.82], "O229": [2.09, 2.08, 0.92], "O117": [1.76, 0.49, -2.55], "O205": [-0.7, 2.65, 1.64], "O106": [-0.66, 2.36, -2.08], "O264": [-2.59, -1.8], "Ga7": [1.35, -2.6], "O262": [-2.88, -1.1, 1.18], "O84": [-0.03, -2.52, -2.24], "Al178": [-3.46, -0.4, -0.34], "O220": [0.84, 0.98, 3.28]}, "PBEsol's initial-state changes of the near atoms' lines, with no hole, eV": {"O199 1s": 2.82, "O225 1s": 2.32, "In25 3d": 0.95, "Al146 2p": 0.71, "Al183 2p": 1.28, "O115 1s": 0.11, "O229 1s": 0.9, "O117 1s": 1.45, "O205 1s": 0.55, "O106 1s": 0.96, "O264 1s": 0.55, "Ga7 2p": 0.46, "O262 1s": 0.58, "O84 1s": -0.29, "Al178 2p": 0.85, "O220 1s": 0.87}}, {"charge": "−1", "net_spin_moment_mu_B": 0, "Fermi levels at which our DFT code's HSE06 has it lowest of the charges that stayed at the defect, in eV over the valence edge of amorphous InGaZnO₄ where that layer comes nearest, in a gap of 2.62 eV": [1.76, 2.62], "place": "2.6 Å into the amorphous Al₂O₃ from interface 1", "new_bonds_angstrom": {"Ga14–O115": 1.97, "In21–O72": 2.33, "In25–N271": 2.16, "In37–O218": 2.36, "In39–O117": 2.12, "Zn44–O104": 2.23, "O98–Al182": 2.02, "Al146–N271": 2.01, "Al157–N271": 1.82, "Al178–O259": 1.81, "Al183–N271": 1.86}, "broken_bonds_angstrom": {"Ga12–O259": 2.48, "Ga14–O138": 2.89, "In22–O65": 3.05, "In25–O117": 3.17, "In37–O100": 2.81, "In39–O72": 3.19, "O79–Al174": 2.4, "O98–Al157": 3.32, "Al157–O260": 3.41}, "atoms_with_a_hole": [{"atom": "N271", "which": "added", "place": "2.6 Å into the amorphous Al₂O₃ from interface 1", "bonds_angstrom": {"Al157": 1.821, "Al183": 1.855, "Al146": 2.005, "In25": 2.16}, "iao_charge": -1.1, "N 1s binding energy on a scale that puts the mean O 1s line of the amorphous Al₂O₃ at 531 eV, eV": {"HSE06": 396.12, "r²SCAN": 395.97, "PBEsol": 396.15}}, {"atom": "Al183", "which": "bonded to the added N", "place": "3.7 Å into the amorphous Al₂O₃ from interface 1", "bonds_angstrom": {"O220": 1.75, "O205": 1.769, "O199": 1.788, "N271": 1.855}, "iao_charge": 1.27, "Al 2p shift, eV": {"HSE06": -0.92, "r²SCAN": -0.93, "PBEsol": -0.85}, "parts_of_PBEsol's_shift_eV": {"initial_state": -0.76, "final_state": -0.09}, "change_eV": {"HSE06": -0.48, "r²SCAN": -0.48, "PBEsol": -0.45}, "parts_of_PBEsol's_change_eV": {"initial_state": -0.32, "final_state": -0.13}}, {"atom": "In25", "which": "bonded to the added N", "place": "1.0 Å into the amorphous Al₂O₃ from interface 1", "bonds_angstrom": {"O106": 2.062, "O225": 2.147, "N271": 2.16, "O229": 2.191}, "iao_charge": 1.28, "In 3d shift, eV": {"HSE06": 0.16, "r²SCAN": 0.17, "PBEsol": 0.15}, "parts_of_PBEsol's_shift_eV": {"initial_state": 0.09, "final_state": 0.06}, "change_eV": {"HSE06": 0.05, "r²SCAN": 0.03, "PBEsol": 0.01}, "parts_of_PBEsol's_change_eV": {"initial_state": 0.14, "final_state": -0.13}}, {"atom": "O199", "which": "2.8 Å from the defect's centre", "place": "4.5 Å into the amorphous Al₂O₃ from interface 1", "bonds_angstrom": {"Al183": 1.788, "Al145": 1.901, "Al150": 1.941}, "bond_angles_degrees": [96, 126, 127], "iao_charge": -0.89, "O 1s shift, eV": {"HSE06": -0.34, "r²SCAN": -0.35, "PBEsol": -0.32}, "parts_of_PBEsol's_shift_eV": {"initial_state": -0.14, "final_state": -0.18}, "change_eV": {"HSE06": -0.11, "r²SCAN": -0.12, "PBEsol": -0.1}, "parts_of_PBEsol's_change_eV": {"initial_state": -0.04, "final_state": -0.06}}], "near_atoms_angstrom": {"N271": [0.0, 0.0, 0.0], "Al157": [-1.33, -1.18, 0.39], "Al183": [-0.41, 1.36, 1.19], "Al146": [1.18], "In25": [0.64, 1.31, -1.59], "O115": [-0.62, -2.41, -0.72], "O225": [1.04, -0.66, -2.34], "O220": [0.92, 1.25, 2.33], "O199": [-1.91, 0.74, 1.93], "O229": [2.09, 2.13, -0.17], "O205": [-0.41, 2.97, 0.44], "O213": [1.76, -1.6, 1.92], "O262": [-3.03, -0.86, 0.05], "O270": [-1.51, -2.03, 1.93], "O133": [2.99, -1.06, -0.42], "Al167": [1.08, -0.37, 2.99], "O106": [-0.68, 2.3, -2.83]}, "PBEsol's initial-state changes of the near atoms' lines, with no hole, eV": {"Al157 2p": -0.65, "Al183 2p": -0.32, "Al146 2p": -0.25, "In25 3d": 0.14, "O115 1s": 0.33, "O225 1s": -0.15, "O220 1s": -0.58, "O199 1s": -0.04, "O229 1s": -0.16, "O205 1s": 0.07, "O213 1s": -0.52, "O262 1s": -0.09, "O270 1s": 0.27, "O133 1s": -0.07, "Al167 2p": -0.36, "O106 1s": 0.1}}], "agreement_of_the_functionals_on_the_changes": {"margin": 0.1, "all methods": {"on_each_atom's_sign": {"agree": 5, "disagree": 0, "too_close_to_tell": 2}, "on_each_pair's_order": {"agree": 21, "disagree": 0}}, "r²SCAN against HSE06": {"on_each_atom's_sign": {"agree": 6, "disagree": 0, "too_close_to_tell": 1}, "on_each_pair's_order": {"agree": 21, "disagree": 0}, "mean_difference": -0.0414, "mean_absolute_difference_as_percent_of_the_mean_size": 4.5, "mean_absolute_difference_in_changes_between_atoms_as_percent_of_their_mean_size": 4.1}, "PBEsol against HSE06": {"on_each_atom's_sign": {"agree": 5, "disagree": 0, "too_close_to_tell": 2}, "on_each_pair's_order": {"agree": 21, "disagree": 0}, "mean_difference": -0.0857, "mean_absolute_difference_as_percent_of_the_mean_size": 10.5, "mean_absolute_difference_in_changes_between_atoms_as_percent_of_their_mean_size": 9.6}}, "median minutes for one hole on 32 CPUs, with each functional starting from the last one's orbitals": {"PBEsol": 7.7, "r²SCAN": 6.3, "HSE06": 59.2}, "run_times": ["single points of the ground state in VASP, in PBEsol, then r²SCAN, then HSE06, 4 runs (270 atoms): 5,412 to 11,912 s each on 32 vCPUs (AMD EPYC, Intel Xeon).", "single points with a core hole in VASP, in PBEsol, then r²SCAN, then HSE06, 25 runs (270 atoms): 2,654 to 9,121 s each on 32 vCPUs (AMD EPYC, Intel Xeon).", "single points with a core hole in VASP, in PBEsol, then r²SCAN, 4 runs (270 atoms): 1,291 to 3,213 s each on 32 vCPUs (AMD EPYC).", "single points with a core hole and no empty bands in VASP, from PBEsol's ground state, in PBEsol (270 atoms): 771 s on 32 vCPUs (AMD EPYC)."]}